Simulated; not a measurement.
{"formula": "C16H15NO3S2", "space_group": "P-1", "property": "point defect", "of": {"defect": "N vacancy"}, "method": {"name": "r²SCAN+rVV10 supercell at one k-point, searched from several starting structures in PBEsol, corrected for its size, and set against HSE06's band edges", "program": "VASP 6.6.1, with our DFT code for the band edges and the permittivity, and pydefect 0.10.1 for the correction", "known_error": "Seven anion vacancies' levels were 0.6 eV from measured ones on average; formation energies were 0.5 eV off for Schottky and Frenkel pairs, nearly all in halides, and a like calculation of neutral oxygen vacancies was 0.8 eV off."}, "notes": ["Charges from +3 to −1 were calculated, in a supercell of 74 atoms whose images lie 8.6 Å apart. There, at one mean-value k-point, away from Γ, VASP relaxed eight defect structures with PBEsol, and then, with r²SCAN+rVV10, the best at each charge that the defect held. A relaxation stops, often at its first step in the second functional, once it is predicted to gain under 4 meV more in the first or 8 meV in the second, and that gain is counted. One that runs out of steps may have up to 50 meV left. The size correction (after Kumagai and Oba) uses a static permittivity of 2.7 to 3.9 by axis.", "Only the nearest neighbours are listed, so longer bonds may be left out.", "The remaining notes are on the crystal's structure and ground state.", "In a crystal of molecules, the gap in r²SCAN+rVV10 was typically 35 to 45% narrower than by G₀W₀ in our tests."], "caution": "Some of these results are doubtful; see the notes after them.", "structure": {"cell": {"a": 8.601, "b": 9.143, "c": 11.012, "alpha": 105.73, "beta": 92.1, "gamma": 111.53}, "sites": [["C", "2i", 0.0003, 0.1429, 0.1367], ["C", "2i", 0.077, 0.3285, 0.5622], ["C", "2i", 0.0824, 0.3418, 0.6922], ["C", "2i", 0.0838, 0.7071, 0.5193], ["C", "2i", 0.154, 0.9687, 0.852], ["C", "2i", 0.1641, 0.1563, 0.1818], ["C", "2i", 0.2247, 0.3454, 0.5083], ["C", "2i", 0.2303, 0.3688, 0.766], ["C", "2i", 0.2428, 0.8203, 0.9587], ["C", "2i", 0.292, 0.9473, 0.9064], ["C", "2i", 0.3254, 0.2574, 0.1756], ["C", "2i", 0.3409, 0.0897, 0.2846], ["C", "2i", 0.3729, 0.37, 0.5802], ["C", "2i", 0.3746, 0.3807, 0.7087], ["C", "2i", 0.3797, -0.0052, 0.3613], ["C", "2i", 0.439, 0.2148, 0.2423], ["H", "2i", 0.0302, 0.6673, 0.2639], ["H", "2i", 0.0587, 0.6507, 0.5959], ["H", "2i", 0.1484, 0.8405, 0.5656], ["H", "2i", 0.165, 0.0624, 0.8064], ["H", "2i", 0.1698, 0.665, 0.4632], ["H", "2i", 0.2237, 0.3407, 0.4088], ["H", "2i", 0.2329, 0.3802, 0.8669], ["H", "2i", 0.3196, 0.7756, 0.0062], ["H", "2i", 0.323, 0.8621, 0.3128], ["H", "2i", 0.3328, 0.0176, 0.4528], ["H", "2i", 0.4288, 0.361, 0.0362], ["H", "2i", 0.4227, 0.0219, 0.9059], ["H", "2i", 0.4247, 0.7314, 0.7442], ["H", "2i", 0.4867, 0.3813, 0.5378], ["H", "2i", 0.4837, 0.967, 0.6197], ["O", "2i", 0.1734, 0.0529, 0.2481], ["O", "2i", 0.313, 0.5892, 0.2827], ["O", "2i", 0.4665, 0.6643, 0.1068], ["N", "2i", 0.3635, 0.3777, 0.1113], ["S", "2i", 0.0274, 0.7259, 0.9417], ["S", "2i", 0.433, 0.5728, 0.1983]], "relaxed_in": "r²SCAN+rVV10", "starting_structure": "a measured one from the Crystallography Open Database"}, "values": {"stable_charges": null, "transition_levels": null, "formation_energy_with_fermi_level_at_valence_band_top_eV": null, "formation_energy_with_fermi_level_in_mid_gap_eV": null}, "ground_state": {"method": "r²SCAN+rVV10", "program": "our DFT code", "energy_above_hull_meV_per_atom": 228, "magnetic_order": "none"}, "notes_on_the_results": {"notes": ["The band edges are HSE06's, by our DFT code, 3.3 eV apart. Aligned by the mean electrostatic potential, HSE06's valence-band top lies 0.34 eV below r²SCAN+rVV10's, and its conduction-band bottom 0.35 eV above r²SCAN+rVV10's, whose gap is 2.66 eV with the supercell's settings. Unless it is said below, a deep level stays put while those edges move, so its depth changes by that edge's shift.", "The defect's levels aren't settled, since at a charge of +3 and +2 the whole cell rearranged.", "The study goes on without counting those runs of the defect, so none of the numbers below is settled. That leaves no calculated state at a charge of +3 and +2, though one there may be stable. It may lie far lower, so any formation energy below may be far too high, and any charge beyond those that were calculated is a guess. As the Fermi level rises through the gap, the defect's charge goes from +1 to 0, then −1. (+1/0) lies 0.49 eV above the valence-band top and 2.85 eV below the conduction-band bottom. (0/−1) lies 1.12 eV above the valence-band top and 2.23 eV below the conduction-band bottom.", "At a charge of +1, its nearest H (at first 1.03 Å away) moves about 0.05 Å inwards, and 3 atoms have between them formed 1 C–H bond of 1.10 Å and 1 C–S bond of 1.90 Å. At a charge of 0, with one unpaired electron and 66% of the atoms' spin on two O, one S and two C, its nearest H (at first 1.03 Å away) moves about 0.1 Å inwards, and one C and one H have formed a bond of 1.08 Å. At a charge of −1, one H atom nearby moves 1.0 Å, and then has 1 C at 1.08 Å, while 3 other H atoms move 0.6 to 0.7 Å.", "Formation energy, not settled: −0.04 eV with the Fermi level in mid-gap (0.02 eV at the valence-band top and −1.71 eV at the conduction-band bottom), with a chemical potential, counted from the element at 0 K, of −0.74 eV for N, in equilibrium with elemental C, solid CH₄ from the Materials Project, solid (NH₄)₂S₅ from the Materials Project and solid (NH₄)₂S from OQMD. By these energies the crystal can't form from H₂, N₂ and O₂ at 1000 K and 1 bar (−0.71 eV for H, −1.03 eV for N and −1.10 eV for O), so, of the growths that its competing phases allow, the one that needs the least of those gases is taken, whether or not it is the best. Where the energy is below zero, the defect would form until it had moved the Fermi level. These energies put the crystal 228 meV per atom above its competing phases of other formulas, so it is taken as level with them, which narrows the chemical potentials' range or fixes them.", "At a charge of 0 the defect can capture an electron from the conduction-band bottom, which frees 2.23 eV. Its luminescence isn't settled, since its levels aren't, so these numbers are only for information. The atoms then move, by 3.5 amu^½ Å in mass-weighted distance, and give 0.41 eV to phonons, so the emission peaks at 1.82 eV. Of that relaxation, 0.07 eV is the correction for the cell's size, mostly for the ions' polarisation beyond it. The motion and its forces are only those within the cell. By the forces that set off that motion, the phonons' mean energy is 87 meV, and so the Huang–Rhys factor is 4.7. That makes the band 0.44 eV wide at half its height in the cold, and 0.46 eV at 300 K. The two states' parabolas cross 2.0 eV up, which is the classical barrier to capture without light. Any error in HSE06's gap passes into these energies.", "At a charge of +3 and +2 at least one starting structure didn't settle, or rearranged the whole cell, and is left out.", "The remaining notes are on the crystal's structure and ground state.", "Its volume ends 7% smaller than in the measured structure from which it began. The calculation leaves out thermal and zero-point expansion."]}, "run_times": {"this_property": ["Our DFT code, r²SCAN single point, 2 runs (74 atoms): 18 s (18 k-points) and 26 s (60 k-points) on 16 vCPUs.", "Our DFT code, r²SCAN single point with band energies, 4 runs (74 atoms): from 20 s (18 k-points, bands at 15 k-points) to 56 s (18 k-points, bands at 70 k-points) on 16 vCPUs (Intel Xeon), summing to 2.3 min.", "Our DFT code, HSE06 single point with band energies (74 atoms, 12 k-points, bands at 3 k-points): 5.6 min on 32 vCPUs (Intel Xeon).", "Our DFT code, r²SCAN DFPT Γ-point phonons, permittivity and Born charges with their ground state (74 atoms, 24 k-points, further k-points of its own for the field's response): 7.0 min on 16 vCPUs (Intel Xeon).", "pydefect, finite-size charge corrections, 9 runs: 2 to 3 s each on 4 vCPUs (AMD EPYC), summing to 22 s.", "Its runs, timed or not, include those on the perfect crystal, and any on an element, but not those behind its hull of competing phases."]}}